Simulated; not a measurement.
{"formula": "Mg3Hf2ZrN6", "space_group": "C2/m", "property": "surface energy and band edges", "of": {"face": "(1 3 1)", "termination": "Mg3Hf2ZrN6, with Mg3Hf2ZrN6 at 2.24 Å beneath it as cut"}, "method": {"name": "r²SCAN on a slab, with HSE06 for the band edges that are marked so", "program": "dft", "known_error": "In our tests on ten faces, ionisation energies were on average 0.4 eV off in HSE06 and 0.8 in r²SCAN, and up to 1.1 and 1.7 too low (MgO), and seven faces' affinities 0.3 and 0.4 eV off on average, and up to 0.9 and 1.2; the surface energy is untested."}, "notes": ["The band edges are the crystal's own, and leave out the face's states in the gap.", "The cut breaks 9.9 Mg–N (2.27 to 2.29 Å), 6.6 Hf–N (2.20 Å) and 3.3 Zr–N (2.22 Å) bonds per nm², for the two new faces together.", "The slab is bare and stoichiometric. A learned potential (PET-OMat) chose its cut and starting positions, from which r²SCAN relaxed it, with its middle held. A reconstruction may have been missed.", "The values leave out spin–orbit coupling.", "The remaining notes are on the crystal's structure and ground state.", "The gap in r²SCAN is typically 20 to 30% too narrow, by our tests."], "values": {"surface_energy_J_per_m2": 1.32, "ionisation_energy_eV": 4.33, "electron_affinity_eV": 2.81, "ionisation_energy_hse06_eV": 4.71, "electron_affinity_hse06_eV": 2.58, "gap_at_face_eV": 1.41, "filled_surface_states_above_valence_top_eV": 0.12, "tensile_surface_stress_averaged_over_directions_N_per_m": 3.2, "outer_atoms_move_out_from_slab_middle_A": {"N": -0.02, "Mg": -0.05, "Hf": -0.08, "Zr": -0.04}}, "structure": {"cell": {"a": 5.529, "b": 9.576, "c": 5.443, "beta": 109.79}, "sites": [["Mg", "2a", 0, 0, 0], ["Mg", "4g", 0, 0.333, 0], ["Hf", "4h", 0, 0.1667, 0.5], ["Zr", "2d", 0, 0.5, 0.5], ["N", "4i", 0.2437, 0, 0.7377], ["N", "8j", 0.2468, 0.3322, 0.7372]], "relaxed_in": "r²SCAN", "starting_structure": "a calculated one from the Alexandria database", "slab": {"atoms": 96, "thickness_A": 17.9, "surface_cell": {"a": 7.07, "b": 8.98, "gamma": 107.8}}}, "ground_state": {"method": "r²SCAN", "program": "dft", "energy_above_hull_meV_per_atom": 13, "magnetic_order": "none"}, "run_times": {"this_property": ["The learned potential PET-OMat, first guess at the structure, which DFT may not use (12 atoms): 11 s on 4 vCPUs (AMD EPYC).", "The learned potential PET-OMat, screening and relaxations of candidate slabs, 3 runs (at most 128 atoms): from 34 s (1 face) to 5.3 min (17 faces) on 16 vCPUs, summing to 6.7 min.", "r²SCAN relaxation in a fixed cell, 6 runs (6 k-points, cell with vacuum): from 13 s (48 atoms, 7 steps) to 46 s (96 atoms, 5 steps) on 16 vCPUs (AMD EPYC), summing to 2.6 min.", "r²SCAN single point, 8 runs (cell with vacuum): from 9 s (48 atoms, 6 k-points) to 35 s (96 atoms, 12 k-points) on 16 vCPUs (AMD EPYC), summing to 3.0 min.", "r²SCAN single point, 4 runs: from 17 s (12 atoms, 99 k-points) to 43 s (60 atoms, 4 k-points, cell with vacuum) on 4 vCPUs (Intel Xeon), summing to 1.8 min.", "r²SCAN single point with band energies, 3 runs (cell with vacuum): from 53 s (96 atoms, 12 k-points, bands at 14 k-points) to 2.5 min (96 atoms, 9 k-points, bands at 20 k-points) on 16 vCPUs, summing to 5.7 min.", "r²SCAN single point with band energies, 2 runs (12 atoms, bands at 1 k-point): 7 s (80 k-points) and 7 s (4×4×4 k-mesh) on 4 vCPUs (AMD EPYC).", "HSE06 single point with band energies (12 atoms, 80 k-points, bands at 3 k-points): 14 s on 16 vCPUs (AMD EPYC).", "HSE06 single point, 3 runs (cell with vacuum): from 58 s to 89 s (both of those: 60 atoms, 4 k-points) on 16 vCPUs, summing to 3.7 min.", "Together these used 6.0 vCPU-hours.", "These runs were for 3 cuts of its faces together."]}}